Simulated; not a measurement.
{"subject": "Segregation of Ti to the coincidence interface of Rh(111) with bcc Ta(110)", "series": ["Guests at the coincidence interface of Rh(111) with bcc Ta(110), in which the guest changes", "Ti at the interfaces of Rh (fcc), in which the other material or the faces that meet changes"], "method": "Plane-wave PAW r²SCAN, at a cutoff of 450 eV, with no spin–orbit coupling, zero-point energy or entropy. The periodic cell has 124 sites and one guest for every 0.75 nm² of the interface, 8.1 Å from its images. Its size is fixed, and its second interface, whose atoms are held, is 15.5 Å away across the Rh. The learned potential PET-MAD proposed forms at the interface from 27 starts. r²SCAN relaxed 7 of those forms, mostly the likeliest to be lowest. The perfect crystal, in a cell of 108 sites, was searched likewise. The starts had the guest both on sites and in holes, and an atom that it replaces goes to the perfect crystal. A guest beside a vacancy wasn't tried, and a large one may lie lower there. Nor was it tried on the sites of the Ta or inside that, where it may lie lower. Relaxations ran to 0.015 eV/Å, looser than the program's default, on 5 k-points with a Gaussian smearing of 0.25 eV. Each energy is a single point on 32 k-points, at a smearing of 0.15 eV, with a search for lower electronic states, extrapolated to no smearing. In those the program solves a few k-points and interpolates to the rest, which isn't its default, and the search's trials take a coarser mesh. The other cells' meshes are about as dense. The other methods are such single points on r²SCAN's lowest structures, scaled to their own volume of Rh: PBEsol (360 eV, lengths × 0.9943) and RPBE (360 eV, lengths × 1.0142). Neighbours are an element's atoms up to 1.25 times as far as its nearest. A segregation energy is a form's energy less that of the guest's lowest form in the perfect crystal, so a negative one means that the interface binds it. Whether the guest would dissolve or precipitate isn't tested.", "known_errors": "In our tests on 6 cases at interfaces, twice the area moved the lowest segregation energy by 0.04 eV on average (8% of the mean size, and at most 0.11 eV), and the change in the work of separation by 0.07 eV on average (8% of the mean size, and at most 0.18 eV). Harder searches on other potentials found a form over 0.05 eV lower, in the bulk or at the interface, in none of 20 random cases, and on the faces in 4 of 20. None of those tests had a compound wire or SiO2. ", "lab_check": "Too few measurements could be compared to pass or fail our segregation energies at interfaces. Against the only one, a loosely measured enthalpy at Al's interface with Al₂O₃, r²SCAN bound the guest too weakly, by 57% of the measured size.", "clean_interface": {"method": "r²SCAN", "surface_cells_of_wire_and_partner": [6, 5], "angle_between_their_shortest_lattice_vectors_deg": 19.5, "wire_strain_percent": 0, "partner_principal_strains_percent": [-0.4, -2.4], "wire_thickness_A": 15.5, "partner_thickness_A": 9.3, "wire_atoms_in_a_full_layer": 12, "wire_atoms_added_at_the_interface": 0, "wires_outer_layers": [{"atoms": 12, "spacing_from_the_partners_first_layer_A": 2.26}], "pairs_across_the_interface": {"Rh-Ta": {"shortest_A": 2.46, "within_3.74_A": {"pairs_per_nm2": 56.0, "mean_A": 2.99}}}, "work_of_separation_J_m2": 5.4, "work_of_parting_one_layer_within_the_wire_J_m2": 3.47, "found_by": "learned potentials' searches over translations and the number of the wire's atoms, with the lowest forms relaxed in r²SCAN. The orientation and termination were chosen, and the interface was kept sharp."}, "in_the_perfect_crystal": [{"form": "in place of Rh", "r²SCAN": {"site_without_the_guest": {"neighbours": "12 Rh at a mean 2.69 Å", "Voronoi_volume_A3": 13.7}, "guest_to_neighbours_A": {"Rh": [2.67, 2.68, 2.68, 2.68, 2.68, 2.68, 2.68, 2.68, 2.68, 2.68, 2.68, 2.68]}, "guest_Voronoi_volume_A3": 13.5, "largest_move_of_the_host_A": 0.03, "guest_Bader_charge_e": 1.55, "guest_Hirshfeld_moment_muB": 0.0}, "PBEsol": {"guest_Hirshfeld_moment_muB": 0.0}, "RPBE": {"guest_Hirshfeld_moment_muB": 0.0}}], "at_the_interface": [{"form": "in place of Rh, 3.4 Å from the plane", "such_places_per_nm2": 2.67, "r²SCAN": {"site_without_the_guest": {"neighbours": "12 Rh at a mean 2.69 Å", "Voronoi_volume_A3": 13.8}, "guest_to_neighbours_A": {"Rh": [2.6, 2.63, 2.65, 2.65, 2.66, 2.66, 2.66, 2.69, 2.7, 2.72, 2.74, 2.82]}, "guest_Voronoi_volume_A3": 13.6, "largest_move_of_the_host_A": 0.04, "guest_Bader_charge_e": 1.55, "guest_Hirshfeld_moment_muB": 0.0, "segregation_energy_eV": 0.05}, "PBEsol": {"guest_Hirshfeld_moment_muB": 0.0}, "RPBE": {"guest_Hirshfeld_moment_muB": 0.0}}, {"form": "in place of Rh, 3.4 Å from the plane", "such_places_per_nm2": 2.67, "r²SCAN": {"site_without_the_guest": {"neighbours": "12 Rh at a mean 2.70 Å", "Voronoi_volume_A3": 13.9}, "guest_to_neighbours_A": {"Rh": [2.63, 2.64, 2.64, 2.66, 2.67, 2.68, 2.69, 2.7, 2.71, 2.73, 2.78, 2.78]}, "guest_Voronoi_volume_A3": 13.8, "largest_move_of_the_host_A": 0.06, "guest_Bader_charge_e": 1.55, "guest_Hirshfeld_moment_muB": 0.0, "segregation_energy_eV": 0.06}}, {"form": "in place of Rh, 3.4 Å from the plane", "such_places_per_nm2": 2.67, "r²SCAN": {"site_without_the_guest": {"neighbours": "12 Rh at a mean 2.70 Å", "Voronoi_volume_A3": 13.9}, "guest_to_neighbours_A": {"Rh": [2.63, 2.65, 2.66, 2.66, 2.66, 2.67, 2.68, 2.7, 2.71, 2.73, 2.74, 2.77]}, "guest_Voronoi_volume_A3": 13.7, "largest_move_of_the_host_A": 0.05, "guest_Bader_charge_e": 1.55, "guest_Hirshfeld_moment_muB": 0.0, "segregation_energy_eV": 0.1}}, {"form": "in place of Rh, 3.4 Å from the plane", "such_places_per_nm2": 2.67, "r²SCAN": {"site_without_the_guest": {"neighbours": "12 Rh at a mean 2.70 Å", "Voronoi_volume_A3": 14.0}, "guest_to_neighbours_A": {"Rh": [2.61, 2.63, 2.66, 2.67, 2.68, 2.69, 2.7, 2.71, 2.72, 2.72, 2.74, 2.81]}, "guest_Voronoi_volume_A3": 13.8, "largest_move_of_the_host_A": 0.05, "guest_Bader_charge_e": 1.55, "guest_Hirshfeld_moment_muB": 0.0, "segregation_energy_eV": 0.14}}, {"form": "in place of Rh, 3.4 Å from the plane", "such_places_per_nm2": 2.67, "r²SCAN": {"site_without_the_guest": {"neighbours": "12 Rh at a mean 2.69 Å", "Voronoi_volume_A3": 13.8}, "guest_to_neighbours_A": {"Rh": [2.64, 2.65, 2.65, 2.65, 2.66, 2.67, 2.67, 2.68, 2.69, 2.73, 2.73, 2.74]}, "guest_Voronoi_volume_A3": 13.6, "largest_move_of_the_host_A": 0.06, "guest_Bader_charge_e": 1.54, "guest_Hirshfeld_moment_muB": 0.0, "segregation_energy_eV": 0.14}}, {"form": "in place of Rh, 3.4 Å from the plane (the tightest site)", "such_places_per_nm2": 2.67, "r²SCAN": {"site_without_the_guest": {"neighbours": "12 Rh at a mean 2.69 Å", "Voronoi_volume_A3": 13.8}, "guest_to_neighbours_A": {"Rh": [2.63, 2.65, 2.66, 2.66, 2.66, 2.67, 2.67, 2.68, 2.69, 2.71, 2.72, 2.82]}, "guest_Voronoi_volume_A3": 13.6, "largest_move_of_the_host_A": 0.05, "guest_Bader_charge_e": 1.54, "guest_Hirshfeld_moment_muB": 0.0, "segregation_energy_eV": 0.14}}, {"form": "in place of Rh, 1.1 Å from the plane (the roomiest site)", "such_places_per_nm2": 2.67, "r²SCAN": {"site_without_the_guest": {"neighbours": "1 Ta at a mean 2.47 Å and 9 Rh at a mean 2.72 Å", "Voronoi_volume_A3": 14.6}, "guest_to_neighbours_A": {"Rh": [2.49, 2.59, 2.59, 2.61, 2.64, 2.68, 2.68, 2.72, 2.81], "Ta": [2.74, 3.31, 3.33]}, "guest_Voronoi_volume_A3": 14.4, "largest_move_of_the_host_A": 0.09, "guest_Bader_charge_e": 1.44, "guest_Hirshfeld_moment_muB": 0.0, "segregation_energy_eV": 1.17}}], "lowest_form": {"segregation_energy_eV": {"r²SCAN": 0.05, "PBEsol": 0.02, "RPBE": 0.04}, "agreement": "In r²SCAN, PBEsol and RPBE the value is within 0.05 eV of zero."}, "cohesion": {"method": "The cell is parted between its two materials by 13 Å of vacuum, with a dipole correction, and relaxed. The change in the work of separation is the guest's energy on the faces less that in its lowest form at the interface (Rice and Wang's measure), so a positive one strengthens it and a negative one embrittles it. This is ideal brittle parting, with no plasticity, and it matters only as far as the guest gathers there. r²SCAN relaxed 2 of the potential's forms on the faces. The two materials stay joined at the cell's second interface.", "lab_check": "This sort missed its lab check, of the sign of a guest's effect on adhesion. With the guest in the lowest form that counted on either face, r²SCAN (in some cases r²SCAN+rVV10) had the right sign in 12 of 13 cases where it lowers a measured adhesion, and in 6 of 11 where it raises one (3 of 11 before we found values on oxides' faces unsound, and stopped counting them). With the guest kept on the wire's face those were 9 of 13 and 9 of 11. Most of the measurements are loose, and a bare face can be far more reactive than a real one.", "doubts": ["Some of these results are doubtful; see the notes after them."], "with_the_guest_on_the_face_of_the_wire": {"form": "in place of Rh, 2.0 Å beneath the outermost plane of the face of Rh", "r²SCAN": {"site_without_the_guest": {"neighbours": "12 Rh at a mean 2.68 Å", "Voronoi_volume_A3": 13.5}, "guest_to_neighbours_A": {"Rh": [2.58, 2.59, 2.59, 2.64, 2.64, 2.67, 2.67, 2.67, 2.67, 2.74, 2.74, 2.74]}, "guest_Voronoi_volume_A3": 13.3, "largest_move_of_the_host_A": 0.05, "guest_Bader_charge_e": 1.57, "guest_Hirshfeld_moment_muB": 0.02, "change_in_work_function_eV": -0.05, "segregation_energy_eV": -0.42}, "PBEsol": {"guest_Hirshfeld_moment_muB": 0.0}, "RPBE": {"guest_Hirshfeld_moment_muB": 0.0}, "change_in_work_of_separation_eV_per_guest": {"r²SCAN": -0.47, "PBEsol": -0.41, "RPBE": -0.42}}, "with_the_guest_on_the_face_of_the_other_material": {"form": "added, 2.0 Å beyond the outermost plane of the face of Ta", "r²SCAN": {"guest_to_neighbours_A": {"Ta": [2.65, 2.66, 3.02, 3.03]}, "largest_move_of_the_host_A": 0.07, "guest_Bader_charge_e": 0.53, "guest_Hirshfeld_moment_muB": 1.67, "change_in_work_function_eV": -0.98}, "PBEsol": {"guest_Hirshfeld_moment_muB": 1.08}, "RPBE": {"guest_Hirshfeld_moment_muB": 1.38}}, "notes_on_the_results": {"doubts": ["In r²SCAN, on the faces, the cell without the guest is magnetic, which may be an artefact.", "The clean Rh parts more easily within itself, so this isn't where the joint would break, and its own atoms may also gain by staying on the other face."]}}, "structure": {"about": "The lowest form at the interface, relaxed in r²SCAN, in Å, from the guest outwards. The interface is normal to z.", "cell": [[-4.031, 6.982, 0.0], [-6.718, -6.982, 0.0], [-1.686, 0.512, 24.852]], "atoms": "Ti 0.00 0.00 0.00; Rh 1.29 -2.26 0.04; Rh -0.03 -1.50 -2.16; Rh -1.39 -2.26 0.01; Rh 0.04 1.49 2.19; Rh 1.31 0.82 -2.17; Rh -1.31 2.32 -0.01; Rh 2.66 0.06 0.01; Rh -1.35 0.81 -2.18; Rh -2.70 0.05 0.01; Rh 1.32 2.38 0.00; Rh -1.36 -0.71 2.27; Rh 1.43 -0.78 2.31; Rh 2.65 -1.51 -2.17; Rh -2.71 -1.51 -2.18; Rh -0.11 -3.04 2.30; Rh -0.02 3.14 -2.17; Rh -2.68 1.66 2.20; Rh 2.68 1.66 2.22; Ta 0.23 -0.55 4.51; Rh -0.02 -4.59 0.00; Rh 1.32 -3.84 -2.18; Rh -1.36 -3.84 -2.18; Rh 1.32 -0.74 -4.37; Rh -1.36 -0.74 -4.37; Rh 4.01 0.81 -2.19; Rh -3.97 -0.78 2.30; Rh -4.05 -2.28 0.03; Rh 4.02 2.33 -0.01; Rh -0.02 1.59 -4.37; Rh 2.67 3.14 -2.18; Rh -4.05 0.83 -2.18; Rh 4.02 -0.70 2.28; Rh -1.39 3.86 2.26; Rh -0.05 4.71 0.01; Rh 1.23 3.94 2.29; Rh -2.75 -3.12 2.26; Ta -0.28 2.28 4.51; Ta -2.68 0.76 4.51; Ta 2.69 0.76 4.52; Ta -2.13 -1.97 4.50; Rh -0.02 -3.07 -4.40; Rh 2.68 1.60 -4.39; Rh -2.72 1.60 -4.39; Ta 0.89 -3.41 4.53; Rh 2.66 -3.06 -4.37; Rh 4.00 -0.74 -4.37; Rh -2.70 -3.06 -4.37; Rh -4.05 -0.74 -4.37; Rh 1.32 3.92 -4.37; Rh -1.31 -5.46 2.17; Rh 1.32 5.46 -2.17; Ta 2.23 3.58 4.53; Rh -0.02 0.04 -6.56; Ta -1.63 -4.71 4.50; Ta -0.78 5.02 4.50; Ta -5.13 -0.55 4.51; Ta -1.20 0.11 6.88; Rh 1.33 -2.28 -6.57; Rh -1.37 -5.39 -4.37; Rh 2.67 0.03 -6.56; Rh -1.36 -2.29 -6.57; Rh -1.35 -6.97 -0.01; Rh -2.71 0.03 -6.56; Rh 1.32 2.37 -6.57; Rh -1.37 2.37 -6.57; Ta 1.22 1.51 6.87; Ta 1.75 -1.28 6.87; Ta -0.64 -2.68 6.89; Ta -1.72 2.91 6.89; Ta -3.62 -1.28 6.88; Rh -0.02 -4.62 -6.56; Rh 4.00 2.37 -6.56; Ta 4.18 0.10 6.88; Rh -0.01 4.69 -6.57; Ta 0.70 4.30 6.90; Ta -4.16 1.51 6.87; Rh 5.35 0.03 -6.56; Rh 2.67 4.70 -6.56; Ta -3.07 -4.08 6.88; Rh -1.39 0.83 -8.74; Rh 1.33 0.80 -8.75; Rh 0.00 -1.50 -8.78; Ta 0.27 -0.59 9.21; Rh -2.68 -1.53 -8.75; Rh 2.69 -1.53 -8.75; Rh -0.02 3.12 -8.76; Ta -0.25 2.20 9.24; Rh 1.31 -3.81 -8.74; Rh 3.99 0.83 -8.74; Ta -2.68 0.80 9.23; Ta 2.69 0.80 9.22; Rh -1.37 -3.86 -8.75; Rh 2.65 3.17 -8.73; Ta -2.12 -2.00 9.23; Ta 0.83 -3.38 9.23; Ta 2.17 3.60 9.23; Rh 1.34 5.48 -8.78; Ta -0.78 4.99 9.23; Ta -1.59 -4.78 9.24; Ta -5.10 -0.59 9.21; Rh -0.01 -6.18 -8.75; Rh -0.03 1.50 -10.96; Rh -1.31 -0.69 -11.01; Rh 1.43 -0.77 -11.06; Rh 2.63 1.66 -10.93; Rh -2.75 1.66 -10.93; Rh -0.09 -3.03 -11.03; Ta -1.26 0.13 11.57; Rh 4.06 -0.69 -11.01; Ta 1.26 1.43 11.60; Rh 2.68 -3.11 -11.02; Rh -2.70 -3.11 -11.02; Rh -3.95 -0.77 -11.06; Rh 1.25 3.95 -11.03; Ta 1.75 -1.31 11.60; Ta -0.61 -2.72 11.60; Ta -1.72 2.95 11.59; Ta -3.63 -1.31 11.60; Ta 4.11 0.13 11.57; Rh -1.37 -5.48 -10.96; Ta 0.73 4.26 11.60; Ta -4.12 1.43 11.60; Ta -3.06 -4.03 11.59"}, "run_times": ["relaxations with the learned potential PET-MAD, which propose the guest's sites, 3 runs (108 to 124 atoms): 91 to 281 s each on 16 vCPUs (AMD EPYC).", "r²SCAN relaxation, 13 runs (108 to 124 atoms): 90 to 595 s each on 8 vCPUs (AMD EPYC, Intel Xeon).", "r²SCAN single point, with a search for lower electronic states, in the DFT code, 3 runs (108 to 124 atoms): 33 to 113 s each on one H200.", "PBEsol stresses of the perfect crystal, for its lattice, in the DFT code (1 atoms): 6 s on 16 vCPUs (AMD EPYC).", "PBEsol single point, with a search for lower electronic states, in the DFT code, 2 runs (108 atoms): 144 to 244 s each on 8 vCPUs (AMD EPYC).", "RPBE stresses of the perfect crystal, for its lattice, in the DFT code (1 atoms): 5 s on 16 vCPUs (AMD EPYC).", "RPBE single point, with a search for lower electronic states, in the DFT code, 2 runs (108 atoms): 247 to 356 s each on 8 vCPUs (AMD EPYC).", "r²SCAN single point, with a search for lower electronic states, in the DFT code, 8 runs (124 atoms): 787 to 2,732 s each on 16 vCPUs (AMD EPYC, AMD EPYC 9755, Intel Xeon).", "PBEsol single point, with a search for lower electronic states, in the DFT code, 2 runs (124 atoms): 393 to 470 s each on 16 vCPUs (AMD EPYC, Intel Xeon).", "RPBE single point, with a search for lower electronic states, in the DFT code, 2 runs (124 atoms): 485 to 600 s each on 16 vCPUs (Intel Xeon).", "r²SCAN relaxation, in which at least one calculation stopped for want of memory, 4 runs: 681 to 1,692 s each on 8 vCPUs (AMD EPYC, Intel Xeon).", "r²SCAN relaxation (124 atoms): 17 s on one H200.", "r²SCAN relaxation, 3 runs (124 to 125 atoms): 418 to 862 s each on 16 vCPUs (Intel Xeon, Intel Xeon 6975P-C).", "r²SCAN single point, with a search for lower electronic states, in the DFT code, 3 runs (124 to 125 atoms): 94 to 136 s each on one H100.", "r²SCAN relaxation (125 atoms): 43 s on one H100.", "PBEsol single point, with a search for lower electronic states, in the DFT code, 3 runs (124 to 125 atoms): 32 to 41 s each on one H100.", "RPBE single point, with a search for lower electronic states, in the DFT code, 3 runs (124 to 125 atoms): 30 to 47 s each on one H100."]}